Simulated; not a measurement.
{"property": "core-level binding energies and their shifts (XPS)", "surface": "bare Si(100), with buckled dimers (p(2×2))", "species": "benzotriazole (benzotriazole), adsorbed whole. 1 of its N is bonded to 1 Si of the surface; 2 of its C are each bonded to 1 Si of the surface.", "structure_from": "r²SCAN+rVV10 in our DFT code relaxed it, after a search with a learned potential. It's the lowest structure found in which the adsorbate stays whole, and its reactions, which may lead lower, weren't searched for. In that functional it lies at -2.22 eV from the clean slab and the free adsorbate.", "series": ["Core levels after adsorption of aromatic rings on bare Si(100), with buckled dimers (p(2×2)), changing the ring", "Core levels after adsorption of benzotriazole on Si(100), changing how the surface is ended"], "slab": "The slab was cut from the bulk crystal, with 7 atomic layers and an H-capped back. The lowest 2 layers and their H are held. Here its cell has 56 Si, 21 H, 6 C and 3 N in all, on 1.18 nm², which makes 0.85 of the added species per nm². The p(2×2) buckling stands in for the real face's closely related c(4×2).", "definition": "A binding energy is the energy that takes one electron out of that atom's core shell, with the other electrons relaxed and the nuclei held, as in the main line of an X-ray photoelectron spectrum (XPS). It counts from the clean face's vacuum level, with the substrate's own lines held where they are on the clean face, as spectra are aligned in practice. A measured spectrum counts from the sample's Fermi level, and so lies several eV lower, so it's the distances between the lines here, the substrate's included, that compare with one. A shift is this line less the other, so that a positive one is a higher binding energy. Its initial-state part is the change in the depth of the shell's Kohn–Sham level without a hole, and its final-state part is the rest, which is negative where the hole is better screened. Satellites, multiplets and vibrations are left out.", "method": "Plane-wave PAW DFT in VASP 6.6.1, in r²SCAN, HSE06 and PBEsol, all on that one structure, with a cutoff of 450 eV, real-space projectors, Gaussian smearing of 0.05 eV, a shifted 2×2 mesh, and the Coulomb kernel cut off across the vacuum. The PAW files are Si_GW, H, C and N_GW. Each energy is the difference of two self-consistent total energies, with and without the hole (ΔSCF). The hole is spherical and has no spin, and the rest of the core is frozen. The runs have no spin. The electron leaves the slab. Our own classical correction turns the thin slab, with a hole in every cell, into a thick solid with one hole. It treats the hole as a charge in a layered dielectric (after Komsa and Pasquarello, Phys. Rev. Lett. 110, 095505, 2013), whose permittivity is the slab's own answer to a field in r²SCAN. With a hole the bands' fillings are held, with few or no empty bands, so VASP's warnings of too few bands and of their order are expected. The energy is minimised until a step gains under 3 meV, or for at most 16 steps (twice, if those still gain over 30), in PBEsol from the ground state's orbitals, and then in each other functional from the last one's. That aims at the state which grows out of the ground state, though where the hole pulls an empty level down, electrons can drift into it. HSE06 took one point of that mesh, plus r²SCAN's change from there to the whole mesh. Charges are Bader's, from critic2, and count the hole's own. They're only a rough guide to a shift, since a hole makes its atom's basin swell, and the border between two atoms of one element moves easily. So a species' gain of Bader electrons overstates what the hole draws from the slab, most of all where its atom is bonded to the surface. A bond here is a distance within about 0.4 Å of the sum of two covalent radii.", "scale": "The calculation gives only differences, so each functional is made to match one measured line of each element, which no shift depends on: N 1s at 405.52 eV in NH3 gas (as given by Jana and Herbert, 2023); C 1s at 290.84 eV in CH4 gas (as given by Wang and Chong, 2025); Si 2p3/2 at 107.1 eV in SiH4 gas (our estimate from the 107.3 eV that Ozaki et al., 2016 give for Si 2p, which we take for the doublet's centre).", "known_errors": "Our lab check was on bare and ended faces of Si, Ge, diamond and SiC, small organic molecules on Si and Ge, and bare III–V faces. r²SCAN missed 31 measured shifts between two lines of one element in one sample by 0.12 eV on average, or 25% of their mean size (HSE06 by 0.12 eV and PBEsol by 0.14 eV), and by 0.6 at most, and had the right sign in 24 of the 25 of 0.2 eV or more. It missed 6 distances between lines of unlike elements by 0.17 eV on average, or 0.06% (HSE06 by 0.16 eV and PBEsol by 0.24 eV), and by 0.3 at most. In a change of those from one species or surface to another it missed by 0.23 eV, or 25% of the changes' mean size. That met our own marks. It had no case like this one, with such a species on this sort of substrate, so these values' errors may be larger. On the molecules by which we chose the PAW files, r²SCAN's shifts differed on average from those of all-electron PySCF, whose whole core relaxes, by 0.04 eV for N (1%; 8 molecules; 0.02 eV in the final-state part alone), 0.05 eV for C (1%; 10 molecules; 0.03 eV in the final-state part alone) and 0.18 eV for Si (7%; 6 molecules; 0.11 eV in the final-state part alone). In tests on a few insulators and semiconductors, a line moved by 0.03 eV on average and 0.16 at most with the holes twice as far apart, at the same coverage (21 holes, in PBEsol); by 0.03 eV on average and 0.10 at most with a thicker slab (9 holes, in PBEsol); by 0.01 eV on average and 0.08 at most with a finer k-mesh (15 holes, in PBEsol); by 0.03 eV on average and 0.13 at most with a cutoff of 600 eV and exact projectors (9 holes, in r²SCAN). No shift of a surface species from a free molecule was checked against measurements, and such a one also has the error of the face's vacuum level. The lines are for this coverage, and include the field of the species in the other cells. In three PBEsol tests outside metals, a quarter of the coverage moved a line by 0.14 to 0.37 eV, or 14 to 27% of the species' change to the vacuum level. A line also depends on its structure: bonds 0.02 Å shorter moved one molecule's Hf 4f by 0.22 eV.", "substrate": {"about": "Its own lines are of a hole on one atom near the clean slab's middle, which is only 4 Å under its outermost atoms, moved by their initial-state shifts to the mean of that element's atoms there.", "binding_energy_eV": {"Si 2p3/2": {"r²SCAN": 104.24, "HSE06": 104.29, "PBEsol": 104.34}}, "electronic_permittivity_in_the_slab's_middle_in_r²SCAN": 12.6, "change_of_the_vacuum_level_from_the_clean_face's_in_r²SCAN_eV": -1.57}, "lines": [{"line": "N 1s", "atom": "N1", "which_is": "N in benzotriazole, bonded to N and C, and to Si of the surface", "atoms_like_it_with_itself": 1, "bond_lengths_ang": {"N": [1.32], "C": [1.36], "surface Si": [1.9]}, "height_over_the_clean_face's_outermost_heavy_atom_ang": 1.3, "doubt": "Its energy was slow to settle, probably as electrons drifted into a level that the hole pulls down. So every functional's value may include some or all of that transfer, and a measured line may be split, or lie higher. ", "binding_energy_eV": {"r²SCAN": 406.05, "HSE06": 406.25, "PBEsol": 406.06}, "shifts": [{"from": "free benzotriazole's N bonded to N and C", "eV": {"r²SCAN": 0.87, "HSE06": 0.94, "PBEsol": 0.8}, "initial-state_part_in_r²SCAN_eV": 3.25, "final-state_part_in_r²SCAN_eV": -2.38}], "in_r²SCAN": {"bader_charge_without_and_with_the_hole_e": [-1.0, -1.0], "species'_gain_of_bader_electrons_with_the_hole": 0.44, "correction_for_the_hole's_images_already_included_eV": 2.6}}, {"line": "C 1s", "atom": "C2", "which_is": "C in benzotriazole, bonded to H and 2 C, and to Si of the surface", "atoms_like_it_with_itself": 2, "bond_lengths_ang": {"H": [1.09], "C": [1.48, 1.57], "surface Si": [2.04]}, "height_over_the_clean_face's_outermost_heavy_atom_ang": 1.3, "binding_energy_eV": {"r²SCAN": 289.9, "HSE06": 289.94, "PBEsol": 289.93}, "shifts": [{"from": "free benzotriazole's C bonded to H and 2 C (the mean of 2 such atoms, at 290.53 eV in r²SCAN, which lie from 290.48 to 290.57)", "eV": {"r²SCAN": -0.63, "HSE06": -0.63, "PBEsol": -0.67}, "initial-state_part_in_r²SCAN_eV": 1.46, "final-state_part_in_r²SCAN_eV": -2.09}], "in_r²SCAN": {"bader_charge_without_and_with_the_hole_e": [-0.43, -1.23], "species'_gain_of_bader_electrons_with_the_hole": 0.37, "range_of_the_like_atoms'_initial-state_shifts_from_this_one_eV": [0.0, 0.16], "correction_for_the_hole's_images_already_included_eV": 2.65}}, {"line": "N 1s", "atom": "N3", "which_is": "N in benzotriazole, bonded to 2 N", "atoms_like_it_with_itself": 1, "bond_lengths_ang": {"N": [1.32, 1.34]}, "height_over_the_clean_face's_outermost_heavy_atom_ang": 2.0, "doubt": "Its energy was slow to settle, probably as electrons drifted into a level that the hole pulls down. So every functional's value may include some or all of that transfer, and a measured line may be split, or lie higher. ", "binding_energy_eV": {"r²SCAN": 405.46, "HSE06": 405.62, "PBEsol": 405.51}, "shifts": [{"from": "free benzotriazole's N bonded to 2 N", "eV": {"r²SCAN": -0.69, "HSE06": -0.68, "PBEsol": -0.72}, "initial-state_part_in_r²SCAN_eV": 1.87, "final-state_part_in_r²SCAN_eV": -2.56}], "in_r²SCAN": {"bader_charge_without_and_with_the_hole_e": [-0.02, -0.36], "species'_gain_of_bader_electrons_with_the_hole": 0.53, "correction_for_the_hole's_images_already_included_eV": 2.6}}, {"line": "N 1s", "atom": "N4", "which_is": "N in benzotriazole, bonded to H, N and C", "atoms_like_it_with_itself": 1, "bond_lengths_ang": {"H": [1.01], "N": [1.34], "C": [1.35]}, "height_over_the_clean_face's_outermost_heavy_atom_ang": 3.0, "doubt": "Its energy was slow to settle, probably as electrons drifted into a level that the hole pulls down. So every functional's value may include some or all of that transfer, and a measured line may be split, or lie higher. ", "binding_energy_eV": {"r²SCAN": 406.91, "HSE06": 407.08, "PBEsol": 406.89}, "shifts": [{"from": "free benzotriazole's N bonded to H, C and N", "eV": {"r²SCAN": -0.01, "HSE06": 0.1, "PBEsol": -0.09}, "initial-state_part_in_r²SCAN_eV": 2.22, "final-state_part_in_r²SCAN_eV": -2.23}], "in_r²SCAN": {"bader_charge_without_and_with_the_hole_e": [-0.84, -0.97], "species'_gain_of_bader_electrons_with_the_hole": 0.5, "correction_for_the_hole's_images_already_included_eV": 2.73}}, {"line": "C 1s", "atom": "C5", "which_is": "C in benzotriazole, bonded to N and 2 C", "atoms_like_it_with_itself": 2, "bond_lengths_ang": {"N": [1.36], "C": [1.38, 1.48]}, "height_over_the_clean_face's_outermost_heavy_atom_ang": 1.8, "doubt": "Its energy was slow to settle, probably as electrons drifted into a level that the hole pulls down. So every functional's value may include some or all of that transfer, and a measured line may be split, or lie higher. ", "binding_energy_eV": {"r²SCAN": 291.01, "HSE06": 291.15, "PBEsol": 291.03}, "shifts": [{"from": "free benzotriazole's C bonded to N and 2 C (the one at 291.17 eV in r²SCAN, 1.38, 1.40 and 1.41 Å from its heavy neighbours)", "eV": {"HSE06": -0.09, "PBEsol": -0.25}, "initial-state_part_in_r²SCAN_eV": 2.12, "final-state_part_in_r²SCAN_eV": -2.29}], "in_r²SCAN": {"bader_charge_without_and_with_the_hole_e": [0.46, -0.77], "species'_gain_of_bader_electrons_with_the_hole": 0.41, "range_of_the_like_atoms'_initial-state_shifts_from_this_one_eV": [0.0, 0.28], "correction_for_the_hole's_images_already_included_eV": 2.69}}, {"line": "C 1s", "atom": "C6", "which_is": "C in benzotriazole, bonded to H and 2 C", "atoms_like_it_with_itself": 2, "bond_lengths_ang": {"H": [1.08], "C": [1.36, 1.43]}, "height_over_the_clean_face's_outermost_heavy_atom_ang": 3.3, "doubt": "Its energy was slow to settle, probably as electrons drifted into a level that the hole pulls down. So every functional's value may include some or all of that transfer, and a measured line may be split, or lie higher. ", "binding_energy_eV": {"r²SCAN": 290.17, "HSE06": 290.23, "PBEsol": 290.13}, "shifts": [{"from": "free benzotriazole's C bonded to H and 2 C (the one at 290.77 eV in r²SCAN, 1.38 and 1.39 Å from its heavy neighbours)", "eV": {"r²SCAN": -0.6, "HSE06": -0.57, "PBEsol": -0.73}, "initial-state_part_in_r²SCAN_eV": 1.22, "final-state_part_in_r²SCAN_eV": -1.82}], "in_r²SCAN": {"bader_charge_without_and_with_the_hole_e": [0.07, -1.23], "species'_gain_of_bader_electrons_with_the_hole": 0.38, "range_of_the_like_atoms'_initial-state_shifts_from_this_one_eV": [0.0, 0.21], "correction_for_the_hole's_images_already_included_eV": 2.86}}, {"line": "Si 2p3/2", "atom": "Si7", "which_is": "surface Si bonded to 3 Si, and to C of the species", "atoms_like_it_with_itself": 2, "bond_lengths_ang": {"Si": [2.35, 2.43, 2.43], "species C": [2.04]}, "height_over_the_clean_face's_outermost_heavy_atom_ang": -0.3, "binding_energy_eV": {"r²SCAN": 104.42, "HSE06": 104.48, "PBEsol": 104.52}, "shifts": [{"from": "the substrate's own line", "eV": {"r²SCAN": 0.18, "HSE06": 0.19, "PBEsol": 0.18}, "initial-state_part_in_r²SCAN_eV": 0.18, "final-state_part_in_r²SCAN_eV": 0.0}], "in_r²SCAN": {"bader_charge_without_and_with_the_hole_e": [0.47, -0.73], "range_of_the_like_atoms'_initial-state_shifts_from_this_one_eV": [0.0, 0.09], "correction_for_the_hole's_images_already_included_eV": 2.45}}, {"line": "Si 2p3/2", "atom": "Si8", "which_is": "surface Si bonded to 3 Si, and to N of the species", "atoms_like_it_with_itself": 1, "bond_lengths_ang": {"Si": [2.34, 2.35, 2.37], "species N": [1.9]}, "height_over_the_clean_face's_outermost_heavy_atom_ang": -0.5, "binding_energy_eV": {"r²SCAN": 105.14, "HSE06": 105.24, "PBEsol": 105.16}, "shifts": [{"from": "the substrate's own line", "eV": {"r²SCAN": 0.9, "HSE06": 0.95, "PBEsol": 0.82}, "initial-state_part_in_r²SCAN_eV": 0.72, "final-state_part_in_r²SCAN_eV": 0.18}], "in_r²SCAN": {"bader_charge_without_and_with_the_hole_e": [0.24, -0.57], "correction_for_the_hole's_images_already_included_eV": 2.4}}], "agreement_of_the_functionals": {"shifts_whose_sign_they_agree_on": 6, "shifts_whose_sign_they_disagree_on": 0, "other_shifts_within_0.1_eV_of_zero_in_one_or_more": 2, "their_mean_span": "0.11 eV, or 22% of the shifts' mean size"}, "clean_face's_top_atoms'_binding_energies_in_r²SCAN_eV": ["Si bonded to 3 Si, 0.0 Å deep: 103.74", "Si bonded to 4 Si, 1.5 Å deep: 104.27", "Si bonded to 3 Si, 0.7 Å deep: 104.46"], "structure": {"about": "In Å, with z along the outward normal. The atoms with lines are numbered, and the rest of the species and the slab's nearest atoms follow.", "cell_ang": [[10.872, 0.0, 0.0], [0.0, 10.872, 0.0], [0.0, 0.0, 24.0]], "atoms": ["N1 0.00 0.00 0.00", "C2 -0.62 3.60 -0.02", "N3 1.00 -0.53 0.69", "N4 1.30 0.40 1.60", "C5 -0.33 1.23 0.47", "C6 0.69 2.86 2.00", "Si7 0.62 3.83 -1.62", "Si8 -0.34 -0.30 -1.84", "C 0.12 3.83 1.24", "C 0.56 1.53 1.48", "C -1.32 2.20 -0.05", "H -1.37 4.38 -0.17", "H 0.29 4.87 1.52", "H 1.30 3.08 2.87", "H 2.10 0.24 2.18", "H -2.18 2.23 0.64", "Si -1.88 1.51 -1.81", "Si -1.35 -2.21 -2.76", "Si -1.03 3.19 -3.15", "Si 1.53 0.66 -2.89", "Si 1.56 5.82 -2.64", "Si 2.42 2.22 -1.34", "Si -2.53 -0.81 -4.27", "Si 0.25 1.82 -4.48", "Si 2.82 4.60 -4.24"]}, "run_times": ["the ground state of a slab in VASP, in PBEsol and then r²SCAN, with its answer to a field (86 atoms): 443 s on 16 vCPUs (AMD EPYC).", "the ground state of a slab in VASP, in PBEsol and then r²SCAN and then HSE06 (86 atoms): 631 s on 16 vCPUs (AMD EPYC).", "a core hole of a slab in VASP, in PBEsol and then r²SCAN, 8 runs (86 atoms): 225 to 497 s each on 16 vCPUs (AMD EPYC, Intel Xeon).", "a core hole of a slab in VASP, in PBEsol and then r²SCAN and then HSE06, 8 runs (86 atoms): 263 to 574 s each on 16 vCPUs (AMD EPYC, Intel Xeon)."]}